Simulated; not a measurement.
{"formula": "CaLaPdZn", "space_group": "F-43m", "property": "orbital make-up of the electronic states", "method": {"name": "r²SCAN, with Löwdin's projections of the states", "program": "our DFT code", "known_error": "In our tests on 61 crystals, our DFT code and VASP agreed within 0.05 eV on a centre and 1 point on a share nine times in ten, but another choice of orbitals often changes a share by 10 to 60% of itself, and typically moves a centre by 0.1 eV, or by 0.3 for an early metal's d and 0.7 for a metal's p."}, "notes": ["Our DFT code projects the states on free atoms' orbitals, made orthogonal by Löwdin's method, and our own script averages over energy, so counts and shares are approximate.", "A shell's centre is the mean energy of the middle 80% of its filled states, over all its element's atoms, and its marks are the means around their 10% and 90% points. Its count includes its share of the bonds, so a formally empty shell has one too.", "In our tests against measurement (in arXiv:1505.05245 and arXiv:2007.11150), r²SCAN put the d states of Zn and Cd 1.6 to 3.2 eV too high.", "Energies are from the Fermi level, and states are counted down to −12 eV, or −17 for La 5d and Zn 3d. A shell may have gaps between its marks, so its centre is a mean and needn't be a level. Weight in a distant band can pull a mark far out, and the centre too.", "Densities of states are of both spins, and are converged to about 5%, except beside narrow peaks and in dips. Those at the Fermi level are averaged over about 0.1 eV, so beside a steep edge they take in its tail.", "The rest of the states lies in shells that aren't named, such as most elements' outer s, or in no orbital, as between the atoms. Most metals' empty p shells aren't projected on, so their neighbours' counts and shares take in part of that weight.", "The empty d shell of Ca is projected on for the shares, and not for the counts.", "The d shells of Ca and La are wide enough to take in part of the neighbours' states, so their weight in the filled states and at the Fermi level can be too high.", "The f shell of La is empty in the free atom, so its count is mixed in from other states, and its weight in the filled states and at the Fermi level depends much on the projection."], "structure": {"cell": {"a": 7.285}, "sites": [["Ca", "4a", 0, 0, 0], ["La", "4b", 0.5, 0.5, 0.5], ["Pd", "4c", 0.25, 0.25, 0.25], ["Zn", "4d", 0.75, 0.75, 0.75]], "relaxed_in": "r²SCAN", "starting_structure": "a calculated one from the Alexandria database"}, "values": {"filled_shells": {"La 5d": {"electrons_per_atom": 2.8, "centre_eV": -1.75, "lower_mark_eV": -4.1, "upper_mark_eV": -0.3}, "La 4f": {"electrons_per_atom": 0.2, "centre_eV": -1.69, "lower_mark_eV": -3.5, "upper_mark_eV": -0.1}, "Pd 4d": {"electrons_per_atom": 9.4, "centre_eV": -2.93, "lower_mark_eV": -3.3, "upper_mark_eV": -2.4}, "Zn 3d": {"electrons_per_atom": 10.0, "centre_eV": -7.4, "lower_mark_eV": -7.4, "upper_mark_eV": -7.4}}, "states_at_the_fermi_level_per_eV_per_atom": 0.7, "mean_states_per_eV_per_atom_in_ranges_from_the_fermi_level": {"−1.5 to 0 eV": 0.48, "−0.3 to 0 eV": 0.59, "0 to 0.3 eV": 0.76, "0 to 1.5 eV": 0.75}, "shares_at_the_fermi_level_percent": {"La 5d": 40, "Ca 3d": 15, "Pd 4d": 6, "La 4f": 5, "the rest": 34}, "states_at_the_fermi_level_per_eV_per_atom_of_its_element": {"Ca 3d": 0.41, "La 5d": 1.11, "La 4f": 0.13, "Pd 4d": 0.17, "Zn 3d": 0.009}}, "ground_state": {"method": "r²SCAN", "program": "our DFT code", "energy_above_hull_meV_per_atom": 59, "magnetic_order": "none"}, "notes_on_the_results": {"notes": ["Within 1.5 eV of the Fermi level the density of states, per eV and atom and averaged over about 0.1 eV, is highest (1.67) at +1.45 eV. Within 1.5 eV of the Fermi level it is lowest (0.11) at the lower end of that range."]}, "run_times": {"this_property": ["Our DFT code, r²SCAN single point with density of states, 2 runs (4 atoms, 9×9×9 k-mesh, 16×16×16 k-mesh for the density of states): 42 s each on 4 vCPUs (Intel Xeon).", "Of these, the runs added for the analysis of the shells (methods run: r²SCAN) used 2.8 vCPU-minutes.", "Of these, the runs added for the analysis of the Fermi level (methods run: r²SCAN) used 2.8 vCPU-minutes.", "A calculation may also rest on runs that weren't added for it."]}}